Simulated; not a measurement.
{"formula": "Mg5TiAu6", "space_group": "Immm", "property": "Bader charges", "method": {"name": "r²SCAN, with Bader's analysis of the density", "program": "our DFT code", "known_error": "In our tests on over 100 crystals, our DFT code's and VASP's mean charges of an element differed by 0.01 e in the median, and by about 0.3 e at most, in perchlorates, where our DFT code's match a calculation with all the electrons."}, "notes": ["Sites are numbered by element in the order of the structure's list, and are given only where an element's atoms differ by 0.05 e or more.", "A Bader charge is not an oxidation state: in a salt it's usually smaller, and in an alloy it also counts how the atoms share the space.", "Our own script averages the atoms' charges, and gives any maximum of the density on a bond between two like atoms of a non-metal or metalloid to those atoms.", "Electrons between the atoms, as in an electride, count as an atom's unless the density has a maximum there.", "The values leave out spin–orbit coupling."], "caution": "The crystal's structure or ground state is in some doubt; see the notes after the results.", "structure": {"cell": {"a": 4.614, "b": 6.543, "c": 13.896}, "sites": [["Mg", "2a", 0, 0, 0], ["Mg", "4i", 0, 0, 0.3283], ["Mg", "4j", 0.5, 0, 0.1657], ["Ti", "2d", 0.5, 0, 0.5], ["Au", "4h", 0, 0.2323, 0.5], ["Au", "8l", 0, 0.2545, 0.1612]], "relaxed_in": "r²SCAN", "starting_structure": "a calculated one from the Alexandria database"}, "values": {"mean_charges_e": {"Mg": 1.62, "Ti": 1.55, "Au": -1.61}, "charges_of_unlike_sites_e": {"Au1": -1.51, "Au2": -1.65}, "mean_basin_volumes_Å3": {"Mg": 5.7, "Ti": 10.1, "Au": 28.5}}, "ground_state": {"method": "r²SCAN", "program": "our DFT code", "energy_above_hull_meV_per_atom": 22, "magnetic_order": "ferromagnetic"}, "notes_on_the_results": {"notes": ["The remaining notes are on the crystal's structure and ground state.", "DFT often gives a metal weak moments that the real one lacks, so this one's may not be real."]}, "run_times": {"this_property": ["Our DFT code, r²SCAN single point with Bader charges (12 atoms, 432 k-points, spin-polarised): 46 s on 16 vCPUs (AMD EPYC)."]}}